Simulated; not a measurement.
{"property": "binding energies and charge levels of a defect pair", "host": "wurtzite GaN", "formula": "GaN", "space_group": "P6_3mc", "defect": "Ge on a site of Ga next to an interstitial F", "symbol": "Ge_Ga–F_i", "method": "The defects' values and the gaps are calculated by DFT, and not measured. The main ones are the hybrid HSE06's, with r²SCAN's beside them where those were obtained. The program is the DFT code, a plane-wave PAW code, at 420 eV, with one mean-value k-point in each supercell. In every functional the cell is held at r²SCAN's lattice, and the host's sites and the distances between them are r²SCAN's. At each charge r²SCAN relaxed many starts in the small cell (sites, bonds made or broken, spins and random moves), and the best of those in the main cell. HSE06 then relaxed the best few at the charges that might be stable, with further starts where a carrier might settle on one atom. Charged cells have Kumagai and Oba's correction (Phys. Rev. B 89, 195205), by our own code, with the static permittivity. Band edges are the perfect crystal's in the same functional, a hybrid's from a coarse mesh plus r²SCAN's change to a fine one, and they aren't shifted to the measured gap. As a check of the size, r²SCAN's lowest structures were relaxed again in the large cell. There is no spin–orbit coupling, dispersion term or vibrational energy. Each run's spin is collinear and fixed. Open shells with no net spin were tried only on dangling bonds in a covalent crystal, or where some moments had turned over by themselves. Holes on separate anions were mostly tried only with parallel spins, so their net spin is undecided.", "known_error": "Against 60 measured levels of pairs, most of them in Si and none a deep one in an oxide, this method's HSE06 missed by 0.09 eV on average and by at most 0.42, so close levels or spins may be in the wrong order, and 14 of the 60 came out metastable or at or beyond a band's edge. Against 18 measured binding energies HSE06 missed by 0.21 eV on average and by at most 0.74, nearly always binding too strongly. Other functionals' values weren't checked against measurements. Levels in wide-gap oxides and nitrides are probably less sure, since they move with the share of exact exchange. The large cell moved about 95% of r²SCAN's levels and bindings by 0.09 eV or less, though it tends to move a layered host's further. Searching 61 defects again, with three times the random moves, found a lower state in HSE06 for 5 of them, by 0.2 to 0.5 eV, and at 7 of 183 stable charges.", "definitions": "The two parts are nearest neighbours of their kinds of site, and an interstitial lies beside its partner or on an atom beside it. A binding energy is the separate parts' energy less the pair's, so it's positive where they attract. At a fixed charge the parts share it in the cheapest way that their counted states allow, which may leave a hole (h⁺) or an electron (e⁻) to the crystal. At a given Fermi level each has its own stable charge, and electrons come and go at that level. A neutral defect is the lowest of its neutral state and its charged ones with their carriers given to the crystal, at the band's edge or self-trapped. Each charge has the lowest sites, shape and spin that were found for it, so a level may join states on unlike sites. Levels are thermodynamic. Stable charges, structures and unlabelled values are HSE06's. A level at or just beyond an edge is of a localised state, and may lie inside the real gap, above all where HSE06's is too narrow. Another functional's values are for the same charges, from its own valence band, and may lie outside its own gap. They're left out where no such state was obtained in it, or its lowest isn't counted. A state isn't counted if a carrier has over 30% of its weight spread on the far half of the atoms, so shallow, hydrogen-like levels are missing, and such a donor or acceptor shows as charged across the gap. Nor is one in which the host breaks down at an extreme charge, by joining its anions with more holes than the parts bring or by further atoms leaving their sites, though most that have a milder charge's shape do count, as do most pairs with v_O at +2. Such states weren't searched in full. A state's energy is its cell's less the perfect cell's, with its electrons exchanged at the valence band's top and no reservoir for its atoms. Its nearest atoms are in Å from its middle. An atom's moment is the spin in its share of the cell, which can be a neighbour's dangling bond's. A small v is a vacancy.", "band_gap_eV": {"HSE06": 3.2, "r2SCAN": 2.35}, "binding_energies": {"at_fixed_charge": [{"reaction": "Ge_Ga(+1) + F_i(+1) → Ge_Ga–F_i(+2)", "binding_eV": {"HSE06": -0.56, "r2SCAN": -0.55, "r2SCAN_in_the_large_cell": -0.54}}, {"reaction": "Ge_Ga(+1) + F_i(-1) → Ge_Ga–F_i(0)", "binding_eV": {"HSE06": 0.48, "r2SCAN": 0.46, "r2SCAN_in_the_large_cell": 0.46}}], "by_fermi_level_in_HSE06": [{"fermi_level": "the valence band's top", "reaction": "Ge_Ga(+1) + F_i(+1) → Ge_Ga–F_i(+2)", "binding_eV": {"HSE06": -0.56}}, {"fermi_level": "mid-gap", "reaction": "Ge_Ga(+1) + F_i(-1) → Ge_Ga–F_i(0)", "binding_eV": {"HSE06": 0.48}}, {"fermi_level": "the conduction band's bottom", "reaction": "Ge_Ga(+1) + F_i(-1) → Ge_Ga–F_i(0)", "binding_eV": {"HSE06": 0.48}}], "between_neutral_defects_in_HSE06": {"binding_eV": {"HSE06": 3.0}, "with_their_carriers_in_the_crystal": ["Ge_Ga(+1)"]}}, "stable_charges_in_HSE06": [2, 0], "charge_transition_levels": [{"transition": "(+2/0)", "above_valence_band_eV": {"HSE06": 0.21, "r2SCAN": -0.4, "r2SCAN_in_the_large_cell": -0.4}, "below_conduction_band_in_HSE06_eV": 2.99}], "levels_of_metastable_charges_between": [{"transition": "(+2/+1)", "above_valence_band_eV": {"HSE06": 0.24, "r2SCAN": -0.46, "r2SCAN_in_the_large_cell": -0.45}, "below_conduction_band_in_HSE06_eV": 2.96}, {"transition": "(+1/0)", "above_valence_band_eV": {"HSE06": 0.18, "r2SCAN": -0.34, "r2SCAN_in_the_large_cell": -0.35}, "below_conduction_band_in_HSE06_eV": 3.01}], "parts_alone": {"Ge_Ga": {"stable_charges_in_HSE06": [1], "charge_transition_levels": []}, "F_i": {"stable_charges_in_HSE06": [1, -1], "charge_transition_levels": [{"transition": "(+1/-1)", "above_valence_band_eV": {"HSE06": 0.73, "r2SCAN": 0.1, "r2SCAN_in_the_large_cell": 0.1}, "below_conduction_band_in_HSE06_eV": 2.47}], "levels_of_metastable_charges_between": [{"transition": "(+1/0)", "above_valence_band_eV": {"HSE06": 0.78, "r2SCAN": 0.05, "r2SCAN_in_the_large_cell": 0.05}, "below_conduction_band_in_HSE06_eV": 2.42}, {"transition": "(0/-1)", "above_valence_band_eV": {"HSE06": 0.67, "r2SCAN": 0.16, "r2SCAN_in_the_large_cell": 0.14}, "below_conduction_band_in_HSE06_eV": 2.52}]}}, "states": [{"method": "HSE06", "charge": 2, "stable_for_fermi_levels_eV": [0.0, 0.21], "net_spin_μB": 0, "structure": "One F lies 0.96 Å from a 4-fold site of N, with 1 N at 1.45 Å and 1 Ga at 1.96 Å. One Ge lies on a 4-fold site of Ga, with 4 N at 1.85 to 1.90 Å. Those two atoms are 2.65 Å apart. Of the host's other atoms, these have drawn apart: Ga–N from 1.95 to 3.27 Å.", "energy_eV": {"HSE06": -1317.66}, "of_which_Kumagai_Oba_correction_eV": 0.771, "nearest_atoms": ["F 0.23 -1.03 -0.80", "Ge -0.23 1.03 0.80", "N -0.23 -0.86 0.57", "N -0.22 0.93 2.65", "N 1.30 1.77 0.07", "N -1.75 1.78 0.06", "Ga -0.23 -0.95 -2.70", "Ga 1.53 -1.95 0.87", "N 1.43 -1.90 -2.72"], "next_state_found": {"method": "HSE06", "higher_by_eV": {"HSE06": 0.2}, "net_spin_μB": 0, "structure": "One Ge lies on a 4-fold site of Ga, with 4 N at 1.85 to 1.90 Å. One F lies 0.89 Å from a 4-fold site of N, with 1 N at 1.48 Å and 1 Ga at 1.90 Å. Those two atoms are 2.85 Å apart. Of the host's other atoms, these have drawn apart: Ga–N from 1.95 to 3.22 Å."}}, {"method": "HSE06", "charge": 1, "stable_for_fermi_levels_eV": null, "net_spin_μB": 1, "structure": "One Ge lies on a 4-fold site of Ga, with 4 N at 1.89 to 1.91 Å and 1 F at 2.30 Å. One F lies between the sites, with 3 Ga at 1.86 to 2.42 Å, 3 N at 2.15 to 2.42 Å and 1 Ge at 2.30 Å. Those two atoms are 2.30 Å apart. Of the host's other atoms, these have drawn apart: Ga–N from 1.95 to 3.02 Å. Its largest moments, in μB, are 0.80 on N.", "energy_eV": {"HSE06": -1317.422}, "of_which_Kumagai_Oba_correction_eV": 0.227}, {"method": "HSE06", "charge": 0, "stable_for_fermi_levels_eV": [0.21, 3.2], "net_spin_μB": 0, "structure": "One Ge lies on a 4-fold site of Ga, with 4 N at 1.92 to 1.93 Å and 1 F at 1.94 Å. One F lies between the sites, with 1 Ge at 1.94 Å, 4 Ga at 1.99 to 2.58 Å and 6 N at 2.27 to 2.42 Å. Those two atoms are 1.94 Å apart.", "energy_eV": {"HSE06": -1317.238}, "of_which_Kumagai_Oba_correction_eV": 0, "nearest_atoms": ["Ge 0.00 -0.89 -0.38", "F 0.00 0.89 0.38", "N 1.60 -0.10 -1.08", "N 0.00 -2.71 -1.01", "N -1.60 -0.10 -1.08", "N 0.00 -1.05 1.55", "Ga -1.58 1.84 -0.38", "Ga 1.58 1.84 -0.38", "N -1.68 1.87 1.62", "N 1.68 1.87 1.62", "N 0.00 2.82 -1.09", "Ga -1.60 0.00 2.19", "Ga 1.60 0.00 2.19", "Ga 0.00 2.73 2.19"], "next_state_found": {"method": "HSE06", "higher_by_eV": {"HSE06": 0.07}, "net_spin_μB": 0, "structure": "One F lies between the sites, with 3 Ga at 1.98 Å and 6 N at 2.30 to 2.42 Å. One Ge lies on a 4-fold site of Ga, with 4 N at 1.89 to 1.90 Å. Those two atoms are 2.59 Å apart."}}], "search": {"charges_tried": [-2, -1, 0, 1, 2, 3, 4], "r2SCAN_relaxations_in_the_small_cell": 392, "r2SCAN_relaxations_in_the_main_cell": 30, "HSE06_relaxations": 12}, "host_crystal": {"lattice": "relaxed in r²SCAN", "primitive_cell_Å": ["3.1830 0.0000 0.0000", "-1.5915 2.7566 0.0000", "0.0000 0.0000 5.1833"], "atoms_Å": ["Ga 0.0000 1.8377 0.0001", "Ga 1.5915 0.9189 2.5917", "N 0.0000 1.8377 1.9530", "N 1.5915 0.9189 4.5447"], "static_permittivity_in_r2SCAN_xx_yy_zz": [9.6, 9.6, 10.6], "supercells": {"small": {"atoms": 72, "nearest_image_Å": 9.9}, "main": {"atoms": 156, "nearest_image_Å": 12.6, "matrix": [[3, -1, 1], [-2, -3, 2], [1, -2, -2]], "k_point": [0.23, 0.27, 0.25]}, "large": {"atoms": 312, "nearest_image_Å": 16.4}}}, "notes_on_the_results": {"notes_with_values_in_HSE06_unless_they_name_another_method": ["In r²SCAN, at some Fermi levels, the atoms of F_i are lower as another defect of charge +2, which isn't counted. There: One N lies between the sites, with 1 N at 1.38 Å and 2 Ga at 1.82 to 2.11 Å. One F lies 0.53 Å from a 4-fold site of N, with 4 Ga at 2.00 to 2.55 Å and 1 N at 2.40 Å. Those two atoms are 2.40 Å apart. Of the host's other atoms, these have drawn apart: N–Ga from 1.95 to 2.65 Å. Its largest moments, in μB, are 0.63 on N and 0.22 on N."]}, "run_times": ["search of many r²SCAN relaxations, four at a time, in the small cell, 11 runs (72 to 73 atoms): 725 to 1,292 s each on 16 vCPUs (AMD EPYC).", "r²SCAN relaxation, in the main cell, 31 runs: 49 to 273 s each on 8 vCPUs (AMD EPYC).", "HSE06 band edges, in the primitive cell (4 atoms): 11 s on 32 vCPUs (AMD EPYC).", "r²SCAN band edges, in the primitive cell, 2 runs (4 atoms): 6 to 9 s each on 32 vCPUs (AMD EPYC).", "HSE06 relaxation, in the main cell, 13 runs: 6 to 25 s each on one H100.", "r²SCAN relaxation, in the large cell: 58 s on 32 vCPUs (AMD EPYC).", "r²SCAN relaxation, in the large cell, 3 runs: 6 to 10 s each on one H100."]}